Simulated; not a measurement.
{"formula": "C12H8CuN4S2", "space_group": "C2/c", "property": "relaxed structure and formation energy", "method": {"name": "r²SCAN+rVV10", "program": "dft", "known_error": "On molecular and organic crystals with hydrogen in our tests, none with a Hubbard U, it put 14 formation energies 0.1 eV per atom below their measured enthalpies, and made volumes 5% too small, on average. Its competing phases and elements may have used any of our builds. Put on one zero, their energies agreed within 0.13 meV per atom in nine of ten, but about one magnetic run in fifty ended in another state."}, "notes": ["The hull is built from a list of measured and predicted phases of these elements, in the same method. Most of those were relaxed by a learned potential and then loosely by DFT, which in a few left the potential's cell as it was.", "In our tests the cohesive energies of 22 transition metals missed by 0.4 eV per atom on average, and a compound carries its elements' errors in proportion.", "The formation energy leaves out zero-point energy, which matters with so much hydrogen.", "The cohesive energy is relative to free atoms, and not to free molecules.", "An organic compound can lie far above the hull and still keep, since its bonds change only over high barriers.", "The groups are judged by their atoms' distances, and leave out bonds to metals.", "A label such as C1 counts that element's sites, in the structure's order.", "The formation energy is relative to fcc Cu, graphite, N₂ molecules, H₂ molecules and orthorhombic S₈.", "Our list of phases has no other structure of this formula, so none was compared.", "Without a U, the gap in r²SCAN+rVV10 of a compound with moments on an open d shell can be several times too narrow.", "r²SCAN+rVV10 can choose the wrong magnetic order, or give one to a crystal that really has none."], "caution": "Some of these results are doubtful; see the notes after them.", "values": {"formation_energy_eV_per_atom": 0.056, "energy_above_hull_meV_per_atom": 237, "cohesive_energy_eV_per_atom": 5.15, "band_gap_eV": 1.39, "gap_is_direct": false, "least_direct_gap_eV": 1.41, "density_g_per_cm3": 1.8, "volume_Å3_per_atom": 11.47, "magnetic_order": "ferromagnetic", "kind_of_order_is_decided_in_this_method": false, "net_moment_μB_per_formula_unit": 1.0, "covalent_groups_of_non_metals_per_formula_unit": {"C10H8N2": 1, "CNS": 2}, "dimensions_of_bonding": 0, "is_polar": false, "nearest_neighbours_Å": {"C–H": 1.08, "C–N": 1.18, "C–S": 1.62, "Cu–N": 1.93}, "neighbours": {"Cu": "4 N (2 at 1.93 and 2 at 1.99 Å) [CuN₄, with angles of 81, 93, 97 and 162°]", "C1": "1 N at 1.35 Å and 2 C at 1.39 and 1.46 Å", "C2, C3 and C4": "1 H at 1.08 Å and 2 C at 1.38 to 1.39 Å (C–C–C 119°)", "C5": "1 N at 1.18 Å and 1 S at 1.62 Å (N–C–S 179°)", "C6": "1 H at 1.08 Å, 1 N at 1.34 Å and 1 C at 1.38 Å (N–C–C 122°)", "N1": "1 C at 1.18 Å and 1 Cu at 1.93 Å (C–N–Cu 169°)", "N2": "2 C at 1.34 and 1.35 Å (120° apart) and 1 Cu at 1.99 Å", "H1, H2, H3 and H4": "1 C at 1.08 Å", "S": "1 C at 1.62 Å"}, "lowest_mixture_of_other_formulas": [{"formula": "C", "share_of_atoms": 0.395}, {"formula": "C3H6N6", "space_group": "P2_1/c", "share_of_atoms": 0.247, "formation_energy_eV_per_atom": -0.23}, {"formula": "(NH4)2S", "space_group": "Fm-3m", "share_of_atoms": 0.238, "formation_energy_eV_per_atom": -0.377, "structure_is_from": "OQMD"}, {"formula": "CuS", "space_group": "R-3m", "share_of_atoms": 0.074, "formation_energy_eV_per_atom": -0.291, "structure_is_from": "our own calculations"}, {"formula": "(NH4)2S5", "space_group": "P2_1/c", "share_of_atoms": 0.046, "formation_energy_eV_per_atom": -0.3, "structure_is_from": "the Materials Project"}], "energy_above_that_mixture_meV_per_atom": 237}, "structure": {"cell": {"a": 7.904, "b": 15.323, "c": 10.249, "beta": 93.5}, "sites": [["Cu", "4e", 0, 0.1033, 0.25], ["C", "8f", 0.0863, 0.2821, 0.2798], ["C", "8f", 0.0895, 0.2334, 0.6131], ["C", "8f", 0.1582, 0.1508, 0.6337], ["C", "8f", 0.1777, 0.3572, 0.3124], ["C", "8f", 0.1954, 0.0272, 0.9325], ["C", "8f", 0.1883, 0.3057, 0.646], ["N", "8f", 0.1325, 0.0201, 0.3533], ["N", "8f", 0.1532, 0.2021, 0.3021], ["H", "8f", 0.0386, 0.2419, 0.9289], ["H", "8f", 0.0852, 0.0929, 0.6088], ["H", "8f", 0.1226, 0.4212, 0.2961], ["H", "8f", 0.1419, 0.3716, 0.6305], ["S", "8f", 0.2212, 0.4064, 0.9592]], "relaxed_in": "r²SCAN+rVV10", "before_relaxation": {"source": "a measured one from the Crystallography Open Database", "space_group": "C2/c", "cell": {"a": 8.084, "b": 15.557, "c": 10.518, "beta": 95.1}, "sites": [["Cu", "4e", 0, 0.0992, 0.25], ["C", "8f", 0.0875, 0.2759, 0.2799], ["C", "8f", 0.0945, 0.2386, 0.6145], ["C", "8f", 0.161, 0.158, 0.6373], ["C", "8f", 0.1773, 0.3495, 0.3089], ["C", "8f", 0.189, 0.0284, 0.9346], ["C", "8f", 0.1915, 0.3099, 0.6449], ["N", "8f", 0.1279, 0.0161, 0.3564], ["N", "8f", 0.151, 0.197, 0.3029], ["H", "8f", 0.011, 0.249, 0.923], ["H", "8f", 0.109, 0.108, 0.621], ["H", "8f", 0.14, 0.405, 0.295], ["H", "8f", 0.153, 0.37, 0.632], ["S", "8f", 0.2282, 0.4075, 0.9558]]}}, "measured": ["Measured at 293 K: a = 8.084 Å, b = 15.557 Å, c = 10.518 Å and β = 95.10° (Parker et al., Acta Crystallographica C, 1994; COD 2010187). The relaxed volume is 6.0% smaller. In the measured cell, the relaxed fractional coordinates put every atom but H within 0.13 Å of its measured place, and every H within 0.33 Å. A measured place of H is often rough, above all where it was found with X-rays, which hardly see H and put it too near the atom that it is bonded to. One C atom's nearest N in the measured crystal lies at 1.15 Å, and in the relaxed one those two lie 1.18 Å apart. Either the calculation or the measurement may be at fault, since published coordinates are often much less sure than the cell."], "notes_on_the_results": {"notes": ["DFT reaches this structure both by itself and after a learned potential has taken the relaxation's first steps. No distortion of lower symmetry was looked for, except any that an order of spins or orbitals brings, so the crystal may be unstable against one.", "The lowest orders that were compared lie within 1 meV per magnetic atom of each other, so in this method the crystal would order only below about 10 K, if at all, unless other pairs of spins couple more strongly.", "Its volume ends 6% smaller than in the measured structure from which it began. The calculation leaves out thermal and zero-point expansion.", "The strongest bonds, judged by their lengths, form separate CuC₁₂N₄H₈S₂ groups, and the shortest contact between those is C–H at 2.45 Å. Between atoms other than H it is Cu–S at 3.17 Å.", "The CuS in the mixture lies 8 meV per atom below a measured form, which is in space group P6_3/mmc (COD 9009723).", "The magnetic order is undecided, since the lowest states are too close to rank with confidence.", "The band gap is indirect, from a point near k = (0.28, 0.08, −0.5) to the zone-boundary point k = (0, 1, 0). Both edges of the gap belong to the minority spin. The least direct gap within one spin lies at a point near k = (0.29, 0.38, −0.44). Here k is in the reciprocal axes of the conventional cell."]}, "run_times": {"relaxation_and_ground_state": ["The learned potential PET-MAD, first guess at the structure, which DFT may not use (54 atoms): 43 s on 4 vCPUs (AMD EPYC).", "r²SCAN+rVV10 single point, 14 runs: from 7 s (54 atoms, 12 k-points, light settings) to 24 s (108 atoms, 8 k-points, spin-polarised, light settings) on 16 vCPUs, summing to 3.5 min.", "r²SCAN+rVV10 relaxation, 5 runs (54 atoms, spin-polarised): from 17 s (18 k-points, 2 steps) to 58 s (16 k-points, 14 steps) on 16 vCPUs (AMD EPYC), summing to 3.1 min.", "r²SCAN+rVV10 single point with band energies, 3 runs (54 atoms, 72 k-points, spin-polarised): from 24 s (bands at 15 k-points) to 61 s (bands at 48 k-points) on 16 vCPUs (AMD EPYC), summing to 2.2 min.", "Together these used 2.4 vCPU-hours."]}}